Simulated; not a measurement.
{"formula": "Mg4RhPd2Au", "space_group": "R-3m", "property": "orbital make-up of the electronic states", "method": {"name": "r²SCAN, with Löwdin's projections of the states", "program": "our DFT code", "known_error": "In our tests on 61 crystals, our DFT code and VASP agreed within 0.05 eV on a centre and 1 point on a share nine times in ten, but another choice of orbitals often changes a share by 10 to 60% of itself, and typically moves a centre by 0.1 eV, or by 0.3 for an early metal's d and 0.7 for a metal's p."}, "notes": ["Our DFT code projects the states on free atoms' orbitals, made orthogonal by Löwdin's method, and our own script averages over energy, so counts and shares are approximate.", "A shell's centre is the mean energy of the middle 80% of its filled states, over all its element's atoms, and its marks are the means around their 10% and 90% points. Its count includes its share of the bonds, so a formally empty shell has one too.", "Energies are from the Fermi level, and states are counted down to −12 eV. A shell may have gaps between its marks, so its centre is a mean and needn't be a level. Weight in a distant band can pull a mark far out, and the centre too.", "Densities of states are of both spins, and are converged to about 5%, except beside narrow peaks and in dips. Those at the Fermi level are averaged over about 0.1 eV, so beside a steep edge they take in its tail.", "These states are calculated without spin–orbit coupling, which would split Au 5d."], "caution": "Some of these results are doubtful; see the notes after them.", "structure": {"cell": {"a": 4.469, "c": 21.919}, "sites": [["Mg", "6c", 0, 0, 0.1217], ["Mg", "6c", 0, 0, 0.3722], ["Rh", "3a", 0, 0, 0], ["Pd", "6c", 0, 0, 0.2495], ["Au", "3b", 0, 0, 0.5]], "relaxed_in": "r²SCAN", "starting_structure": "a calculated one from the Alexandria database"}, "values": {"filled_shells": {"Rh 4d": {"electrons_per_atom": 9.0, "centre_eV": -2.02, "lower_mark_eV": -3.7, "upper_mark_eV": -1.1}, "Pd 4d": {"electrons_per_atom": 9.6, "centre_eV": -3.23, "lower_mark_eV": -4.5, "upper_mark_eV": -2.0}, "Au 5d": {"electrons_per_atom": 9.8, "centre_eV": -5.42, "lower_mark_eV": -5.9, "upper_mark_eV": -3.8}}, "states_at_the_fermi_level_per_eV_per_atom": 0.42, "mean_states_per_eV_per_atom_in_ranges_from_the_fermi_level": {"−1.5 to 0 eV": 0.4, "−0.3 to 0 eV": 0.39, "0 to 0.3 eV": 0.39, "0 to 1.5 eV": 0.31}, "shares_at_the_fermi_level_percent": {"Rh 4d": 20, "Pd 4d": 16, "Au 5d": 3, "the rest": 62}, "states_at_the_fermi_level_per_eV_per_atom_of_its_element": {"Rh 4d": 0.67, "Pd 4d": 0.26, "Au 5d": 0.084}}, "ground_state": {"method": "r²SCAN", "program": "our DFT code", "energy_above_hull_meV_per_atom": 24, "magnetic_order": "none"}, "notes_on_the_results": {"notes": ["Within 1.5 eV of the Fermi level the density of states, per eV and atom and averaged over about 0.1 eV, is highest (0.85) at the lower end of that range. Within 1.5 eV of the Fermi level it is lowest (0.18) at −0.50 eV.", "The rest of the states lies in shells that aren't named, such as most elements' outer s, or in no orbital, as between the atoms. At the Fermi level it is so large that the named shells are a poor description. Most metals' empty p shells aren't projected on, so their neighbours' counts and shares take in part of that weight."]}, "run_times": {"this_property": ["Our DFT code, r²SCAN single point with density of states (8 atoms, 9×9×9 k-mesh, 17×17×17 k-mesh for the density of states): 19 s on 16 vCPUs (AMD EPYC)."]}}